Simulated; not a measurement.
{"formula": "Ba2PdO3", "space_group": "Immm", "property": "band gap under pressure", "method": {"name": "r²SCAN, from cells of slightly less and more volume with the shape and atoms relaxed, at 0 K", "program": "dft", "known_error": "In our tests of r²SCAN on nine mostly stiff crystals without moments, the gap's dE/d ln V was on average 1.0 eV from the measured one and its dE/dP 7 meV per GPa, though a soft crystal's error per GPa can be many times that."}, "caution": "Some of these results are doubtful; see the notes after them.", "values": {"gap_slope_with_pressure_meV_per_GPa": -0.6, "gap_slope_with_log_volume_eV": 0.06, "least_direct_gap_slope_with_log_volume_eV": -1.85, "hydrostatic_bulk_modulus_GPa": 94.8}, "structure": {"cell": {"a": 3.847, "b": 4.101, "c": 13.315}, "sites": [["Ba", "4i", 0, 0, 0.3546], ["Pd", "2a", 0, 0, 0], ["O", "2d", 0.5, 0, 0.5], ["O", "4i", 0, 0, 0.1546]], "relaxed_in": "r²SCAN", "starting_structure": "a measured one from the Crystallography Open Database"}, "ground_state": {"method": "r²SCAN", "program": "dft", "energy_above_hull_meV_per_atom": 0, "band_gap_eV": 0.29, "magnetic_order": "none"}, "notes_on_the_results": {"notes": ["With 1% less and more volume (steps of 0.01 in ln V), and the shape and atoms relaxed, the pressure changes by +0.97 and −0.93 GPa, which is a bulk modulus of 94.8 GPa. Each 1% of volume changes a by 0.47%, b by 0.24% and c by 0.28%.", "The r²SCAN gap changes by −1 meV when squeezed and by 0 meV when stretched, so dE/d ln V is 0.06 eV and dE/dP is −0.6 meV per GPa.", "The least direct gap changes by +19 meV when squeezed and by −18 meV when stretched, so its dE/d ln V is −1.85 eV and its dE/dP is 19.5 meV per GPa.", "A slope of under 1 eV in the volume is within the method's error, so even its sign is unsure.", "The remaining notes are on the crystal's structure and ground state.", "In r²SCAN, a gap as narrow as this crystal's is often half the real one, or less."]}, "run_times": {"this_property": ["r²SCAN relaxation in a fixed cell, 6 runs (6 atoms, 392 k-points): from 9 s (1 step) to 29 s (5 steps) on 4 vCPUs (AMD EPYC), summing to 1.7 min.", "r²SCAN single point with band energies, 3 runs (6 atoms, 240 k-points, bands at 221 k-points): 11 to 16 s each on 4 vCPUs, summing to 42 s.", "Together these used 9.6 vCPU-minutes."]}}